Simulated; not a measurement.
{"formula": "Tl3ErI6", "space_group": "C2", "property": "band gap", "method": {"name": "HSE06, without phonons or spin–orbit coupling, but for the values that name the coupling", "program": "Our DFT code (and our DFT code for the ground state's spin–orbit coupling)", "known_error": "In our tests on ten halides of Tl or Pb, HSE06 without spin–orbit coupling missed the measured gap by 0.3 eV on average, either way."}, "notes": ["Real 4f levels can lie within the gap, and absorb light below it.", "In our tests on five halides of Tl or Pb, HSE06's gap with the coupling was 0.4 to 1.0 eV narrower than the measured one.", "Coordinates of k are in the reciprocal axes of the conventional cell.", "The remaining notes are on the crystal's structure and ground state.", "Er is calculated as trivalent, with its 4f electrons held in the core, so their moment and levels are left out. Its PAW file is pslibrary's, regenerated with an added f projector that was set by agreement with VASP."], "structure": {"cell": {"a": 8.289, "b": 14.597, "c": 7.877, "beta": 112.94}, "sites": [["Tl", "2a", 0, 0, 0], ["Tl", "2a", 0, 0.3413, 0], ["Tl", "2b", 0, 0.4945, 0.5], ["Er", "2a", 0, 0.6723, 0], ["I", "4c", 0.2122, 0.6737, 0.7644], ["I", "4c", 0.2422, 0.5291, 0.2448], ["I", "4c", 0.2343, 0.8146, 0.2506]], "relaxed_in": "r²SCAN+rVV10", "starting_structure": "a calculated one, made by putting other elements into a structure from the Materials Project or the Crystallography Open Database and relaxing it with the learned potential PET-OMat"}, "values": {"band_gap_eV": 3.24, "gap_type": "indirect", "valence_top_at": "zone-boundary point k = (0, 1, 0)", "conduction_bottom_at": "Γ", "least_direct_gap_eV": 3.46, "least_direct_gap_at": "zone-boundary point k = (0, 1, 0)", "band_gap_with_spin_orbit_eV": 2.85, "least_direct_gap_with_spin_orbit_eV": 3.05}, "ground_state": {"method": "r²SCAN+rVV10", "program": "Our DFT code, and our DFT code for spin–orbit coupling", "energy_above_hull_meV_per_atom": 32, "band_gap_eV": 2.85, "band_gap_with_spin_orbit_eV": 2.46, "magnetic_order_without_4f_moments": "none"}, "notes_on_the_results": {"notes": ["The gap with spin–orbit coupling is HSE06's, less the 0.39 eV that the coupling takes from the gap in r²SCAN+rVV10 on this structure. That is only an estimate. The least direct gap with it is estimated in the same way. HSE06 itself wasn't run with the coupling, which the build that ran it can't add with 4f electrons in the core.", "The remaining notes are on the crystal's structure and ground state.", "The earlier builds can't add it with PAW files that hold 4f electrons in the core. The two runs' gaps are 2.46 eV with the coupling and 2.84 eV without it, and the gap that is given adds that change to the ground state's own."]}, "run_times": {"this_property": ["Our DFT code, HSE06 single point with band energies (10 atoms, 3×3×3 k-mesh, bands at 7 k-points): 5.3 min on 16 vCPUs (Intel Xeon)."]}}